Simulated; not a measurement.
{"material": "amorphous Al₆₃Zr₃₇ oxide", "nominal_atomic_percent": {"Al": 23.46, "O": 62.76, "Zr": 13.78}, "how_its_cells_were_made": "The learned potential PET-MAD-S 1.6 cooled 6 melts of about 102 atoms (starting temperature 3500 to 3900 K) at 77 to 85 K/ps, with its pressure corrected to DFT's, to 45% of their starting temperature, and then to 300 K in a few ps. VASP, in r²SCAN+rVV10 without spin, then relaxed each glass's atoms and volume at 0 K. Springs kept the hot anions from pairing. So fast a quench leaves more disorder than a real glass has, and the composition may really crystallise or unmix.", "cell": "Number 1 of 6. One cell's values scatter about the glass's.", "atoms_in_the_cell": {"Al": 24, "O": 64, "Zr": 14}, "structure": {"method": "A learned potential's quench, last relaxed in r²SCAN+rVV10 by our DFT code.", "cubic_cell_side_angstrom": 10.485, "positions_angstrom": {"Al": [[0.69, 0.06, 7.9], [0.53, 0.25, 0.51], [10.12, 4.82, 2.95], [5.7, 9.76, 1.85], [8.69, 1.17, 6.37], [2.36, 5.13, 8.03], [7.25, 5.08, 8.18], [1.57, 9.64, 4.96], [1.84, 2.75, 2.38], [9.21, 4.29, 5.65], [8.64, 6.61, 1.04], [6.46, 0.53, 4.24], [10.13, 7.98, 5.97], [10.15, 4.27, 8.67], [5.33, 6.57, 1.49], [4.83, 0.61, 9.99], [6.72, 3.49, 5.44], [6.53, 2.35, 8.17], [4.05, 2.92, 4.56], [4.93, 3.97, 10.24], [8.56, 8.91, 3.51], [6.58, 7.56, 9.68], [3.15, 0.43, 2.57], [5.23, 5.9, 4.54]], "O": [[4.12, 1.78, 5.83], [10.39, 4.09, 6.97], [4.12, 2.3, 10.25], [8.79, 4.85, 1.76], [9.68, 2.51, 5.26], [1.06, 9.11, 0.74], [3.42, 4.79, 9.38], [8.55, 8.28, 5.2], [10.24, 5.33, 4.65], [1.48, 1.09, 1.81], [2.19, 3.35, 7.77], [5.97, 5.6, 2.99], [7.68, 4.65, 6.56], [1.16, 5.73, 2.62], [5.19, 8.12, 2.41], [4.32, 5.15, 1.05], [8.24, 0.6, 4.71], [7.17, 2.18, 6.55], [2.34, 6.09, 6.63], [10.15, 9.57, 8.98], [0.25, 3.16, 2.92], [2.37, 3.76, 4.82], [9.69, 7.12, 7.42], [7.84, 1.76, 9.17], [3.8, 9.95, 8.97], [6.05, 2.35, 4.01], [6.35, 10.45, 0.33], [3.17, 9.27, 5.77], [10.47, 6.65, 0.59], [2.65, 7.34, 1.46], [10.17, 1.39, 7.36], [6.54, 9.04, 8.63], [7.14, 9.79, 2.96], [1.45, 0.73, 9.58], [1.14, 0.92, 4.66], [8.56, 4.65, 9.28], [5.95, 3.95, 8.64], [5.38, 1.13, 8.34], [5.82, 9.88, 5.66], [10.09, 9.77, 3.16], [2.15, 0.84, 7.21], [2.01, 3.67, 0.92], [0.53, 9.42, 6.45], [5.8, 7.34, 5.37], [4.89, 7.63, 10.38], [8.43, 8.04, 10.14], [5.11, 4.3, 5.25], [6.74, 6.72, 8.11], [3.96, 10.34, 1.05], [0.0, 3.0, 9.86], [3.38, 2.2, 3.03], [2.46, 9.41, 3.33], [0.87, 7.79, 4.61], [6.54, 3.42, 0.64], [0.95, 5.38, 9.11], [8.17, 10.16, 7.27], [2.03, 7.56, 9.21], [3.64, 6.62, 4.17], [6.9, 6.42, 0.61], [9.34, 0.71, 0.47], [4.85, 0.03, 3.36], [7.97, 4.1, 4.29], [9.09, 7.52, 2.52], [8.34, 2.25, 2.26]], "Zr": [[0.78, 7.94, 2.36], [7.06, 8.43, 6.72], [8.65, 2.73, 0.27], [4.45, 8.63, 4.34], [8.13, 10.15, 9.39], [10.47, 7.57, 9.23], [3.15, 8.67, 10.38], [4.08, 0.23, 6.99], [2.22, 5.64, 0.52], [9.78, 1.33, 3.5], [1.16, 2.41, 6.17], [2.16, 2.59, 9.62], [1.87, 5.78, 4.79], [6.94, 3.82, 2.58]]}}, "density": {"method": "The volume that VASP's r²SCAN+rVV10 gave after the learned potential's quench.", "known_error": "It was 4% from the measured density (root mean square) in 45 oxide glasses and dense films.", "g_per_cm3": 4.25}, "thermal_conductivity": {"method": "Calculated by the harmonic theory of Allen and Feldman, in r²SCAN+rVV10 without spin, by our plane-wave PAW DFT code. That relaxed the cell's atoms again at its volume, to 0.003 eV/Å, and found its force constants by perturbation theory, at 500 eV and Γ. They were interpolated to 4×4×4 wavevectors, with the long-ranged forces of the Born charges. A mode's diffusivity sums its couplings to the others by the heat flux, and we gave that sum's delta function a Gaussian's standard deviation of 1.4 meV, which is four spacings of the lower half of the modes. The modes have Bose–Einstein statistics, and the structure is frozen at every temperature. Anharmonicity, the long free paths of sound waves, any electrons' heat and a film's interfaces are left out.", "known_error": "It usually reads low, and it failed its check on films. For about 55 bulk oxide glasses at room temperature, it gave a median 0.8 of the measured value, and 0.65 to 1.1 for eight in ten. About a quarter of those were measured as diffusivities, which we multiplied by our own heat capacities. For 19 oxide and nitride films the median was 0.8 too, but that range was 0.5 to 1.6, and it predicted the changes between one laboratory's films no better than assuming none. In–Zn and In–Ga–Zn oxides read 0.45 to 0.75, and no oxide of Hf or Zr could be checked. Other temperatures are nearly unchecked, and the cold values can be much lower still, as Si₃N₄'s was at 100 K.", "at_300_k_w_per_m_k": 1.16, "along_x_y_and_z_at_300_k_w_per_m_k": [1.14, 1.15, 1.21], "by_temperature_w_per_m_k": {"100 K": 0.488, "150 K": 0.734, "200 K": 0.923, "250 K": 1.06, "300 K": 1.16, "400 K": 1.3, "500 K": 1.37, "600 K": 1.42}}, "dielectric_response": {"method": "Perturbation theory in r²SCAN+rVV10 by our DFT code, on a shifted 2×2×2 mesh, with the ions' part from the harmonic modes at Γ. One soft mode can dominate that part in a cell.", "known_error": "These weren't themselves checked against measurements. In 356 oxide cells both constants were a median 2% above those of a method in VASP, whose static constant erred by about 25% against measured oxides. That one was 1.6 to 1.8 times too high for five of nine films with much La or Zr, and only 0.4 to 0.6 of the four highest measured constants, those of Nb₂O₅, SrTa₂O₆, LaLuO₃ and a bismuth borate.", "electronic_dielectric_constant": 3.62, "static_dielectric_constant": 16.3, "mean_born_charges_e": {"Al": 2.92, "O": -2.15, "Zr": 4.83}}, "run_times": ["r²SCAN+rVV10 relaxation, perturbation theory with a field and Allen–Feldman sums in our DFT code (102 atoms): 400 s on 16 vCPUs (AMD EPYC)."]}